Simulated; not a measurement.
{"formula": "CuAlSnSe4", "space_group": "I-4", "property": "point defect", "of": {"defect": "Sb on Sn's site"}, "method": {"name": "r²SCAN+rVV10 supercell at one k-point, searched from several starting structures in PBEsol, corrected for its size, and set against HSE06's band edges", "program": "VASP 6.6.1, with our DFT code for the band edges and the permittivity, and pydefect 0.10.1 for the correction"}, "notes": ["Charges from +1 to −1 were calculated, in a supercell of 56 atoms whose images lie 11.1 Å apart. There, at one mean-value k-point, away from Γ, VASP relaxed nine defect structures with PBEsol, and then, with r²SCAN+rVV10, the best at each charge that the defect held. A relaxation stops, often at its first step in the second functional, once it is predicted to gain under 4 meV more in the first or 8 meV in the second, and that gain is counted. One that runs out of steps may have up to 50 meV left. The size correction (after Kumagai and Oba) uses a static permittivity of 10.0 to 11.6 by axis.", "The remaining notes are on the crystal's structure and ground state.", "r²SCAN+rVV10 puts Cu's and Ag's filled d levels too high, so such a compound's gap is typically 0.6 to 1.1 eV too narrow, and can close."], "caution": "Some of these results are doubtful; see the notes after them.", "structure": {"cell": {"a": 5.561, "c": 11.12}, "sites": [["Cu", "2a", 0, 0, 0], ["Al", "2b", 0, 0, 0.5], ["Sn", "2c", 0, 0.5, 0.25], ["Se", "8g", 0.2257, 0.2719, 0.6244]], "relaxed_in": "r²SCAN+rVV10", "starting_structure": "a calculated one from the Materials Project"}, "values": {"host_band_gap_eV": 1.59, "stable_charges": [1, 0, -1], "transition_levels": [{"charges": "+1/0", "above_valence_band_eV": null, "below_conduction_band_eV": null}, {"charges": "0/-1", "above_valence_band_eV": null, "below_conduction_band_eV": null}], "formation_energy_with_fermi_level_at_valence_band_top_eV": {"+1": -0.01, "0": null, "-1": 1.75}, "formation_energy_with_fermi_level_in_mid_gap_eV": null, "growth_for_these_energies": {"favours_the_defect": "most", "chemical_potentials_from_elements_at_0_K_eV": {"Sb": -0.73, "Sn": -1.33}, "in_equilibrium_with": ["the phases into which the crystal would decompose, in its place", "solid SnSe₂ from the Materials Project", "solid SbSe₂ (structure by analogy)"]}, "unpaired_electrons": {"+1": 0, "0": 1, "-1": 0}}, "ground_state": {"method": "r²SCAN+rVV10", "program": "our DFT code", "energy_above_hull_meV_per_atom": 11, "magnetic_order": "none"}, "notes_on_the_results": {"notes": ["Aligned by the mean electrostatic potential, HSE06's valence-band top lies 0.49 eV below r²SCAN+rVV10's, and its conduction-band bottom 0.18 eV above r²SCAN+rVV10's, whose gap is 0.92 eV with the supercell's settings. These values leave out spin–orbit coupling, which narrows the ground state's gap by 0.04 eV. Unless it is said below, a deep level stays put while those edges move, so its depth changes by that edge's shift.", "At a charge of +1, it has 4 Se at 2.57 Å, where Sn had 4 Se at 2.56 Å. At a charge of 0, with one unpaired electron and 68% of the atoms' spin on four Se and one Sb, it has 4 Se at 2.64 to 2.67 Å, where Sn had 4 Se at 2.56 Å. At a charge of −1, it has 4 Se at 2.66 to 2.78 Å, where Sn had 4 Se at 2.56 Å, and lies 0.3 Å off the site.", "These energies put the crystal 11 meV per atom above its competing phases of other formulas, which is within the functional's error, so it is taken as level with them, which narrows the chemical potentials' range or fixes them.", "At a charge of +1 the defect can capture an electron from the conduction-band bottom, which frees 0.82 eV. Its luminescence isn't settled, since its level (+1/0) turns on whether one of its orbitals moves with a band edge, which is in doubt, so these numbers are only for information. The atoms then move, by 3.3 amu^½ Å in mass-weighted distance, and give 0.25 eV to phonons, so the emission peaks at 0.58 eV. Of that relaxation, 0.04 eV is the correction for the cell's size, mostly for the ions' polarisation beyond it. The motion and its forces are only those within the cell. By the forces that set off that motion, the phonons' mean energy is 25 meV, and so the Huang–Rhys factor is 9.8. That makes the band 0.19 eV wide at half its height in the cold, and 0.28 eV at 300 K. The two states' parabolas cross 0.34 eV up, which is the classical barrier to capture without light. Any error in HSE06's gap passes into these energies.", "These numbers aren't settled, and are only for information. With the Fermi level at the valence-band top, the formation energy came out at 0.75 eV at a charge of 0. Counted from the valence-band top, the runs put the level (+1/0) at 0.76 eV and the level (0/−1) at 1.00 eV. In mid-gap the formation energy came out at 0.75 eV.", "With the Fermi level less than 0.01 eV above the valence-band top its energy is below zero, so it would form until it had pushed the Fermi level back.", "The energy at a charge of 0 and the levels beside it aren't settled, since they turn on whether one of its orbitals shifts with a band edge from r²SCAN to HSE06. Only the nearest neighbours are listed, so longer bonds may be left out."], "on_the_method": {"known_error": "Twenty donors' levels were 0.15 eV from measured ones on average, but the seven deeper than 0.1 eV were 0.4 off and the worst 1.4; formation energies were 0.5 eV off for Schottky and Frenkel pairs, nearly all in halides, and a like calculation of neutral oxygen vacancies was 0.8 eV off."}}, "run_times": {"this_property": ["Our DFT code, r²SCAN single point, 2 runs (7 atoms): 9 s (4×4×4 k-mesh) and 14 s (245 k-points) on 4 vCPUs (AMD EPYC).", "Our DFT code, r²SCAN single point with band energies, 2 runs (7 atoms, 128 k-points): 9 s (bands at 3 k-points) and 23 s (bands at 126 k-points) on 4 vCPUs (AMD EPYC).", "Our DFT code, HSE06 single point with band energies (7 atoms, 5×5×5 k-mesh, bands at 2 k-points): 74 s on 16 vCPUs (Intel Xeon).", "Our DFT code, r²SCAN single point with band energies (7 atoms, 128 k-points, bands at 4 k-points): 13 s on 4 vCPUs (Intel Xeon).", "Our DFT code, r²SCAN DFPT Γ-point phonons, permittivity and Born charges with their ground state (7 atoms, 128 k-points, 432-point k-mesh for the density and further k-points of its own for the field's response): 2.2 min on 16 vCPUs (Intel Xeon).", "pydefect, finite-size charge corrections, 9 runs: 1 to 2 s each on 4 vCPUs, summing to 17 s.", "Its runs, timed or not, include those on the perfect crystal, and any on an element, but not those behind its hull of competing phases."]}}